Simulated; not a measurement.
{"formula": "PtGaO4", "space_group": "I4_1md", "property": "electric field gradients and quadrupole couplings", "method": {"name": "r²SCAN", "program": "dft", "known_error": "In our tests on 74 crystals, none a known magnet or with a U, 83 quadrupole couplings lay typically 10% from the measured ones, but small ones can be far off, and in four salts with nearly degenerate d orbitals Fe's Mössbauer splittings were mostly 1.6 to 3 times too large."}, "notes": ["The gradients are for atoms at rest. Vzz is the tensor's principal value of largest size. A coupling is the size of eQVzz/h, for the isotope's tabulated quadrupole moment Q (Stone, IAEA, INDC(NDS)-0833, 2021). A site's number counts its element's sites in the structure's order.", "Spin–orbit coupling is left out, which can move the gradients at and beside Pt. In our tests it moved some heavy elements' by next to nothing, and Bi's in Bi₂Se₃ by over half.", "The gradients are those of the magnetic state, whose order, uneven filling of the orbitals or slight distortion can give a site a gradient or an asymmetry that the structure's symmetry forbids. Where it makes a site's atoms differ, the largest is given. An NQR line leaves out the hyperfine field of that order, which would split it.", "The remaining notes are on the crystal's structure and ground state.", "Without a U, r²SCAN can turn an insulating oxide or halide with moments into a metal.", "r²SCAN can give a metal moments that are too large, or that the real one lacks, and can choose the wrong order."], "caution": "Some of these results are doubtful; see the notes after them.", "values": {"sites": {"Pt": {"Vzz_1e21_V_per_m2": null}, "Ga": {"Vzz_1e21_V_per_m2": 3.82, "asymmetry": 0.37, "Vzz_axis": "at right angles to c", "isotope": "69Ga", "quadrupole_coupling_size_MHz": 15.8, "highest_NQR_line_MHz": 8.07}, "O1": {"Vzz_1e21_V_per_m2": 11.6, "asymmetry": 0.63, "isotope": "17O", "quadrupole_coupling_size_MHz": 7.18, "highest_NQR_line_MHz": 2.02}, "O2": {"Vzz_1e21_V_per_m2": -10.9, "asymmetry": 0.85, "isotope": "17O", "quadrupole_coupling_size_MHz": 6.75, "highest_NQR_line_MHz": 1.83}}}, "structure": {"cell": {"a": 6.37, "c": 6.157}, "sites": [["Pt", "4a", 0, 0, 0], ["Ga", "4a", 0, 0, 0.4854], ["O", "8b", 0, 0.3043, 0.4951], ["O", "8b", 0, 0.3068, 0.9935]], "relaxed_in": "r²SCAN", "starting_structure": "a calculated one from the Alexandria database"}, "ground_state": {"method": "r²SCAN", "program": "dft", "energy_above_hull_meV_per_atom": 34, "magnetic_order": "ferromagnetic"}, "notes_on_the_results": {"notes": ["In 10²¹ V/m², Vzz comes out as −12.2 (asymmetry 0.32) at Pt. That isn't given as a value, since it's what is left of large parts that cancel, on which our codes have disagreed.", "By Löwdin's projections, Ga's p orbital along the axis of Vzz holds 0.41 electrons, and the two across it 0.45 each on average. These counts move charge from anions to cations, so they compare only between sites with like neighbours, and to about 0.03 electron. In our tests an imbalance of under 0.2 electron followed the gradient poorly.", "At O1 and O2, a coarser mesh of k-points may change the gradient by up to a quarter, or by 0.04 × 10²¹ V/m² where it is small.", "Where the asymmetry is near 1, Vzz's sign and axis say little.", "The remaining notes are on the crystal's structure and ground state.", "Spin–orbit coupling takes the ground state's density of states at the Fermi level from 0.14 to 0.20 per eV per atom."]}, "run_times": {"this_property": ["r²SCAN single point with electric field gradients, 2 runs (12 atoms, spin-polarised): 24 s (9×9×9 k-mesh) and 32 s (1,372 k-points) on 16 vCPUs (AMD EPYC).", "r²SCAN single point (12 atoms, 768 k-points, spin-polarised): 30 s on 16 vCPUs (AMD EPYC).", "Together these used 23 vCPU-minutes."]}}